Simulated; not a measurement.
{"formula": "Ag2CuSnS4", "space_group": "I-4", "property": "optical response and colour of a metal", "method": {"name": "r²SCAN", "program": "dft", "known_error": "In our tests on 21 metals, its reflectance near 633 nm missed the measured one by 4 percentage points in the median, but by 19 to 28 in copper, TiN and AuAl₂, and in an earlier test by 38 in VN."}, "notes": ["The spectrum is that of independent particles, without local fields or spin–orbit coupling. The free electrons' damping isn't calculated, but taken as 0.1 eV. The transitions between bands are smeared by 0.1 eV, and their lifetimes, which would smooth peaks and dips, are left out.", "A reflectance is a flat surface's at normal incidence, and the colour is that of its mirror reflection in daylight. They and ε are means over polarisations. The film is free-standing and has that mean ε, and the sunlight is AM1.5G. The sphere is far smaller than the wavelength, and a value for a range is a mean over photon energy. The dip is the lowest clear local minimum from 390 to 750 nm, and its place is only rough.", "r²SCAN puts the filled d bands of Ag too high, so any transitions from them begin too low, in a true metal by some tenths of an eV.", "The lowest plasmon is taken as the first energy at which ε₁ rises through zero with an ε₂ under 2, or under 5 if that zero is sharp. The strongest peak of energy loss can lie far higher."], "values": {"unscreened_plasma_energy_of_free_electrons_eV": 2.47, "polarisation_of_plasmon_and_onset": "none, as they are those of the mean ε", "lowest_plasmon_eV": 1.29, "interband_onset_eV": null, "width_of_clear_window_above_plasmon_eV": 0.0, "reflectance_percent": {"450 nm": 18, "550 nm": 21, "633 nm": 17, "650 nm": 16}, "permittivity_at_633_nm": {"ε1": 5.8, "ε2": 0.89}, "dip_in_reflectance": {"wavelength_nm": 460, "reflectance_percent": 18}, "interband_ε2": {"0.5 eV": 17, "0.75 eV": 7.3, "1 eV": 3.0, "1.25 eV": 1.3, "1.5 eV": 0.86, "2 eV": 1.1, "3 eV": 2.6, "5 eV": 6.7}, "colour_CIELAB": {"L*": 53, "a*": -4, "b*": 4, "C*": 5}, "sunlight_absorbed_by_an_opaque_piece_percent": 73, "daylight_through_a_10_nm_film_percent": 70, "width_of_hyperbolic_range_eV": 0.0, "absorption_of_a_small_sphere_in_water_um2_per_um3": {"400 to 700 nm": 7.3, "700 to 1350 nm": 15}, "mean_interband_ε2_from_800_to_2500_nm": 4.9}, "structure": {"cell": {"a": 5.699, "c": 10.922}, "sites": [["Ag", "2a", 0, 0, 0], ["Ag", "2c", 0, 0.5, 0.25], ["Cu", "2b", 0, 0, 0.5], ["Sn", "2d", 0, 0.5, 0.75], ["S", "8g", 0.2245, 0.2385, 0.6188]], "relaxed_in": "r²SCAN", "starting_structure": "a calculated one from the Alexandria database"}, "ground_state": {"method": "r²SCAN", "program": "dft", "energy_above_hull_meV_per_atom": 18, "magnetic_order": "none"}, "notes_on_the_results": {"notes": ["The free electrons' plasma energy is 2.47 eV (2.5 across c and 2.4 along c). With the transitions between bands, the lowest plasmon lies at 1.29 eV, where the mean ε₁ rises through zero and ε₂, with the free electrons' part, is 1.4. By axis, the lowest plasmons are: 1.30 eV across c and 1.26 eV along c.", "Up to 8 eV, the mean ε₂ of the transitions between bands has local peaks of 3.2 at 2.4 eV, 3.8 at 3.2 eV and 6.7 at 5.0 eV. It is already over 1 at 0.3 eV, the lowest energy that is looked at, so no onset is given. But it falls under 1 higher up. Counting only energies below 5 eV, it stays there longest from 1.33 eV, and that stretch ends at 1.99 eV. It is over 1 at the plasmon, so no clear window, in which it would stay under 1, opens there.", "Between 0.5 and 5 eV, a small sphere of it in water absorbs with its most prominent peak at 1.10 eV, where its cross-section for each volume is 40 μm² per μm³ and ε is −2.8 + 2.5i for the polarisation that absorbs most. The sphere's plasmon needs ε₁ near −3.5 and a small ε₂."]}, "run_times": {"this_property": ["r²SCAN single point with independent-particle optics (8 atoms, 432 k-points, 99 bands, k·p interpolation between the k-points): 92 s on 4 vCPUs (AMD EPYC)."]}}